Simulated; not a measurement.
{"formula": "BiRhS", "space_group": "P2_13", "property": "orbital make-up of the electronic states", "method": {"name": "r²SCAN, with Löwdin's projections of the states", "program": "our DFT code", "known_error": "In our tests on 61 crystals, our DFT code and VASP agreed within 0.05 eV on a centre and 1 point on a share nine times in ten, but another choice of orbitals often changes a share by 10 to 60% of itself, and typically moves a centre by 0.1 eV, or by 0.3 for an early metal's d and 0.7 for a metal's p."}, "notes": ["Our DFT code projects the states on free atoms' orbitals, made orthogonal by Löwdin's method, and our own script averages over energy, so counts and shares are approximate.", "A shell's centre is the mean energy of the middle 80% of its filled states, over all its element's atoms, and its marks are the means around their 10% and 90% points. Its count includes its share of the bonds, so a formally empty shell has one too.", "Energies are from the valence-band top, and states are counted down to −12 eV, or −17 for Bi 6s, Bi 6p and S 3p. A shell may have gaps between its marks, so its centre is a mean and needn't be a level. Weight in a distant band can pull a mark far out, and the centre too.", "The shares of the highest filled and the lowest empty state are means over any states that are degenerate with them. Those within 0.3 eV can differ, since a flatter band nearby can outweigh that state.", "The rest of the states lies in shells that aren't named, such as most elements' outer s, or in no orbital, as between the atoms. Most metals' empty p shells aren't projected on, so their neighbours' counts and shares take in part of that weight.", "These states are calculated without spin–orbit coupling, which would split Bi 6p, and could mix or swap the make-up of the band edges.", "The remaining notes are on the crystal's structure and ground state.", "The ground state's two gaps alone don't show whether spin–orbit coupling has inverted the bands.", "Without spin–orbit coupling, the gap in r²SCAN of a compound of Pb, Bi or Po can be far wider than the real one, as it is in PbTe and Bi₂Te₃.", "With spin–orbit coupling a gap in r²SCAN is usually too narrow, unless the bands are inverted, so it needn't be nearer the real one than the gap without."], "values": {"filled_shells": {"Bi 6s": {"electrons_per_atom": 1.8, "centre_eV": -10.81, "lower_mark_eV": -12.6, "upper_mark_eV": -7.0}, "Bi 6p": {"electrons_per_atom": 2.8, "centre_eV": -3.16, "lower_mark_eV": null, "upper_mark_eV": -0.7}, "Rh 4d": {"electrons_per_atom": 8.2, "centre_eV": -2.37, "lower_mark_eV": -4.9, "upper_mark_eV": -1.0}, "S 3p": {"electrons_per_atom": 4.5, "centre_eV": -3.97, "lower_mark_eV": -5.9, "upper_mark_eV": -0.9}}, "shares_within_0.3_eV_of_the_valence_band_top_percent": {"S 3p": 33, "Bi 6p": 31, "Rh 4d": 30, "Bi 6s": 1, "the rest": 5}, "shares_within_0.3_eV_of_the_conduction_band_bottom_percent": {"Rh 4d": 54, "S 3p": 18, "Bi 6p": 13, "Bi 6s": 7, "the rest": 9}, "shares_of_the_highest_filled_state_percent": {"S 3p": 37, "Bi 6p": 33, "Rh 4d": 25, "the rest": 5}, "shares_of_the_lowest_empty_state_percent": {"Rh 4d": 60, "Bi 6p": 14, "Bi 6s": 8, "S 3p": 4, "the rest": 13}}, "structure": {"cell": {"a": 6.183}, "sites": [["Bi", "4a", 0.3722, 0.3722, 0.3722], ["Rh", "4a", 0.0205, 0.0205, 0.0205], ["S", "4a", 0.6185, 0.6185, 0.6185]], "relaxed_in": "r²SCAN", "starting_structure": "a calculated one from the Materials Project"}, "ground_state": {"method": "r²SCAN", "program": "our DFT code", "energy_above_hull_meV_per_atom": 0, "magnetic_order": "none"}, "notes_on_the_results": {"notes": ["Part of Bi 6p lies far down, among the s bands, which pull its lower mark down to −7.5 eV, so that isn't given as a value."]}, "run_times": {"this_property": ["Our DFT code, r²SCAN single point with density of states (12 atoms, 5×5×5 k-mesh, 9×9×9 k-mesh for the density of states): 9 s on 16 vCPUs (AMD EPYC)."]}}